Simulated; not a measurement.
{"formula": "Au2In3Ga9", "space_group": "Immm", "property": "plasma frequency and Fermi velocity", "method": {"name": "r²SCAN", "program": "The DFT code and BoltzTraP2 26.3.1", "known_error": "In our tests on 28 metals, its plasma frequencies missed the measured ones by 13% in the median and were mostly too high, most of all in the magnets Fe and FeSn, at 1.7 and 2.6 times the measured."}, "notes": ["BoltzTraP2 interpolated the bands from 2392 irreducible k-points. The sums over the Fermi surface are at 300 K, without spin–orbit coupling. The plasma frequency is Drude's, unscreened. All electrons are taken to have one mean free path λ, which isn't calculated. Correlations that make electrons heavier are left out."], "values": {"plasma_frequency_eV": 5.88, "rms_fermi_velocity_1e5_m_per_s": 8.88, "resistivity_times_mean_free_path_1e-16_ohm_m2": 13.5, "lowest_plasma_frequency_eV": 5.49, "highest_plasma_frequency_eV": 6.53, "resistivity_times_mean_free_path_along_best_axis_1e-16_ohm_m2": 11.5, "resistivity_times_mean_free_path_along_worst_axis_1e-16_ohm_m2": 15.0}, "structure": {"cell": {"a": 4.293, "b": 10.757, "c": 12.068}, "sites": [["Au", "4g", 0, 0.2752, 0], ["In", "2b", 0, 0.5, 0.5], ["In", "4j", 0.5, 0, 0.3254], ["Ga", "2c", 0.5, 0.5, 0], ["Ga", "8l", 0, 0.1203, 0.1706], ["Ga", "8l", 0, 0.2182, 0.3666]], "relaxed_in": "r²SCAN", "starting_structure": "a calculated one from the Alexandria database"}, "ground_state": {"method": "r²SCAN", "program": "dft", "energy_above_hull_meV_per_atom": 120, "magnetic_order": "none"}, "notes_on_the_results": {"notes": ["The plasma frequency is 6.53 eV along a, 5.56 along b and 5.49 along c, with a root mean square of 5.88. On their own k-mesh, these sums have 0.33 states per eV and atom at the Fermi level.", "The resistivity times λ is 11.5 × 10⁻¹⁶ Ω m² along a, 14.6 along c and 15.0 along b, with a harmonic mean of 13.5."]}, "run_times": {"this_property": ["r²SCAN single point with band energies, 10 runs (14 atoms, 160 k-points): from 19 s (bands at 60 k-points) to 94 s (bands at 1,196 k-points) on 16 vCPUs, summing to 8.7 min.", "BoltzTraP2, band interpolation and Boltzmann transport, 5 runs (14 atoms, 8 bands): from 9 s (60 irreducible k-points) to 59 s (2,392 irreducible k-points) on 4 vCPUs (AMD EPYC), summing to 2.0 min.", "Together these used 2.4 vCPU-hours."]}}